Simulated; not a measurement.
{"material": "amorphous W₇₉Ta₂₁", "family": "amorphous metals", "design": {"base": "W", "second": "Ta", "second_percent": 21, "third": null, "third_percent": 0, "fourth": null, "fourth_percent": 0}, "nominal_atomic_percent": {"Ta": 21.0, "W": 79.0}, "method": "One cell of this glass, which learned potentials quenched from the melt and DFT then relaxed. One cell's values scatter about the glass's. So fast a quench leaves more disorder than a real glass has, and the composition may really crystallise or unmix. VASP then calculated the cells in r²SCAN at one k-point, without spin. A cell counts as relaxed if no force is over 0.15 eV/Å. For the moduli, our DFT code relaxed the atoms of this cell further, to a tolerance of 0.01 eV/Å, in r²SCAN at one k-point, at VASP's volume and with spin treated as in VASP. No atom moved by more than 0.03 Å. Our DFT code then relaxed the atoms again under each of six strains, at ±1%. A cell gives no moduli if an atom then moves by over 0.15 Å. One k-point is coarse for a metal, so a finer mesh could move the moduli either way. The moduli are Voigt's averages, an upper bound. Neighbours are counted within the mean of their solid-angle shells, and their means are over the atoms. The mean bond length is over all those pairs. The check against measurements used each kind of bond's median instead, and not this mean. The formation energy is from the elements' crystals and molecules, whose runs had their own cutoff and k-meshes, with no correction.", "check_against_measurements": {"summary": "Against measurements on amorphous metals, this method's mean error, and its root-mean-square error in a change, were: density 3% high and 9% (31 cases); Young's modulus 9% low and 17% (58 cases, and 2 with no value). Over amorphous materials of all sorts, they were 1% high and 2% for 50 bond lengths, and 1% high and 13% for 53 coordination numbers. No formation energy or thermal conductivity was compared. Magnetisations were compared almost only for alloys rich in Fe, Co and Ni. The spins start parallel, so a dilute alloy can keep a moment here and really be no ferromagnet, as Co₄₅Y₅₅ did, with 0.12 T. Moduli for which DFT relaxed the atoms under strain, as here, weren't compared with measurements. In those that were, a learned potential proposed how the atoms shift, which relaxes them less fully, and so gives stiffer values. So this record's method is probably further below measured moduli, on average, than that comparison shows.", "properties": {"density": {"bar": "missed, with an error in a change of 9%, against a bar of 5.5% and 80% for predicting no change", "least_change_taken_as_resolved": "10%"}, "Young's modulus": {"bar": "unchecked", "least_change_taken_as_resolved": "22%"}}}, "atoms_in_the_cell": {"Ta": 20, "W": 77}, "density_g_per_cm3": 17.949, "youngs_modulus_gpa": 167.906, "mean_coordination": 12.887, "mean_bond_length_angstrom": 2.945, "formation_energy_ev_per_atom": 0.354, "bulk_modulus_gpa": 255.799, "shear_modulus_gpa": 60.372, "failures": [], "structure_from_the_learned_potential": {"cubic_cell_side_angstrom": 11.783, "positions_angstrom": {"Ta": [[2.456, 4.732, 11.277], [7.335, 1.047, 6.549], [6.593, 2.545, 4.141], [8.452, 5.924, 8.01], [5.359, 6.11, 6.93], [1.108, 6.213, 9.528], [9.198, 0.398, 8.98], [4.301, 9.806, 10.117], [3.079, 9.701, 4.76], [8.237, 10.492, 1.861], [7.426, 0.362, 11.427], [4.991, 7.682, 4.612], [1.509, 3.228, 8.947], [8.89, 3.266, 10.568], [5.852, 1.069, 2.031], [3.066, 4.959, 5.057], [2.365, 7.389, 6.757], [9.66, 7.312, 3.228], [6.707, 1.787, 9.108], [5.091, 7.467, 0.384]], "W": [[11.598, 8.545, 10.817], [8.313, 2.136, 1.852], [7.179, 7.314, 2.142], [4.58, 0.64, 4.966], [7.112, 9.032, 11.371], [10.79, 3.148, 1.908], [10.219, 1.013, 0.24], [11.066, 10.503, 1.254], [0.429, 9.763, 6.183], [11.22, 1.918, 9.472], [9.483, 2.599, 4.704], [1.558, 0.496, 4.88], [10.865, 4.525, 8.537], [1.666, 1.855, 11.492], [2.032, 10.375, 0.273], [0.94, 4.999, 6.631], [5.025, 3.075, 6.553], [4.519, 8.881, 7.549], [3.894, 2.845, 0.873], [9.462, 7.92, 0.489], [4.108, 2.705, 9.569], [3.987, 5.602, 2.112], [7.859, 0.081, 4.157], [1.625, 9.285, 9.019], [7.701, 9.046, 4.319], [1.156, 1.196, 2.138], [9.078, 2.857, 7.673], [10.484, 0.64, 3.14], [7.05, 8.31, 6.944], [2.648, 2.143, 6.675], [10.666, 9.93, 8.337], [5.215, 10.331, 0.813], [7.5, 6.029, 11.078], [1.712, 4.011, 2.089], [7.626, 6.541, 5.135], [6.208, 7.496, 9.363], [3.336, 4.804, 8.088], [8.424, 4.67, 3.472], [2.451, 0.351, 9.43], [6.267, 4.313, 1.77], [0.06, 6.005, 0.819], [0.188, 7.522, 4.918], [11.428, 5.256, 3.504], [7.411, 4.087, 6.158], [4.963, 5.14, 10.921], [3.68, 7.093, 9.438], [5.573, 10.243, 3.325], [11.599, 3.884, 11.215], [4.813, 0.398, 7.965], [8.829, 8.267, 9.25], [6.373, 2.939, 11.463], [3.602, 2.631, 3.662], [6.827, 10.528, 8.846], [3.403, 11.726, 2.464], [9.372, 10.279, 10.894], [11.592, 2.613, 6.666], [0.081, 11.31, 10.468], [5.616, 5.034, 4.229], [10.098, 5.272, 5.787], [10.318, 9.978, 4.134], [0.517, 0.197, 7.735], [2.852, 10.827, 7.085], [10.288, 0.414, 6.019], [11.315, 7.316, 7.893], [9.206, 5.112, 1.051], [4.475, 0.641, 11.152], [6.329, 4.421, 8.819], [9.633, 8.022, 6.156], [10.138, 6.137, 10.386], [2.29, 7.683, 11.731], [1.068, 10.341, 3.177], [0.331, 8.227, 1.953], [8.626, 10.375, 6.646], [3.424, 8.766, 2.172], [0.754, 3.004, 4.343], [5.833, 10.464, 5.948], [2.079, 6.868, 3.287]]}}, "structure_relaxed_by_dft": {"cubic_cell_side_angstrom": 11.803, "positions_angstrom": {"Ta": [[2.47, 4.686, 11.279], [7.334, 1.053, 6.498], [6.56, 2.559, 4.125], [8.425, 5.928, 8.057], [5.344, 6.138, 6.923], [1.095, 6.208, 9.555], [9.232, 0.381, 8.924], [4.281, 9.805, 10.128], [3.088, 9.733, 4.762], [8.26, 10.661, 1.778], [7.441, 0.423, 11.396], [5.019, 7.704, 4.554], [1.494, 3.2, 8.976], [8.902, 3.343, 10.509], [5.864, 1.061, 2.03], [3.042, 4.942, 5.065], [2.35, 7.379, 6.796], [9.717, 7.225, 3.306], [6.73, 1.864, 9.062], [5.087, 7.582, 0.476]], "W": [[11.642, 8.551, 10.868], [8.339, 2.14, 1.893], [7.325, 7.395, 2.113], [4.58, 0.634, 4.992], [7.122, 9.053, 11.419], [10.814, 3.181, 1.963], [10.175, 1.038, 0.197], [11.136, 10.586, 1.175], [0.408, 9.763, 6.138], [11.19, 1.929, 9.474], [9.467, 2.583, 4.717], [1.6, 0.475, 4.869], [10.861, 4.513, 8.56], [1.704, 1.795, 11.527], [2.022, 10.349, 0.241], [0.896, 4.971, 6.664], [4.996, 3.081, 6.538], [4.522, 8.899, 7.566], [3.929, 2.841, 0.862], [9.508, 7.994, 0.57], [4.116, 2.717, 9.562], [3.948, 5.571, 2.11], [7.882, 0.073, 4.136], [1.582, 9.312, 9.0], [7.783, 9.052, 4.276], [1.132, 1.238, 2.155], [9.075, 2.858, 7.654], [10.471, 0.609, 3.1], [7.089, 8.351, 6.982], [2.651, 2.111, 6.719], [10.702, 9.895, 8.332], [5.228, 10.414, 0.789], [7.528, 6.065, 11.134], [1.744, 4.045, 2.136], [7.629, 6.55, 5.167], [6.2, 7.517, 9.419], [3.312, 4.81, 8.081], [8.445, 4.644, 3.525], [2.49, 0.352, 9.417], [6.316, 4.296, 1.772], [0.121, 5.985, 0.855], [0.168, 7.467, 4.993], [11.49, 5.205, 3.575], [7.373, 4.081, 6.192], [5.0, 5.234, 11.117], [3.702, 7.052, 9.432], [5.586, 10.242, 3.314], [11.622, 3.87, 11.265], [4.841, 0.424, 7.981], [8.863, 8.215, 9.361], [6.4, 2.976, 11.452], [3.487, 2.563, 3.703], [6.821, 10.522, 8.811], [3.402, 11.777, 2.468], [9.376, 10.303, 10.868], [11.574, 2.584, 6.692], [0.115, 11.334, 10.46], [5.6, 5.056, 4.216], [10.062, 5.29, 5.819], [10.349, 9.893, 4.008], [0.518, 0.195, 7.76], [2.868, 10.868, 7.093], [10.397, 0.367, 5.886], [11.286, 7.288, 7.937], [9.179, 5.073, 1.064], [4.518, 0.675, 11.157], [6.213, 4.504, 8.899], [9.643, 8.037, 6.185], [10.168, 6.141, 10.473], [2.303, 7.663, 11.729], [1.098, 10.343, 3.138], [0.327, 8.238, 1.967], [8.65, 10.422, 6.612], [3.364, 8.835, 2.182], [0.743, 2.956, 4.383], [5.858, 10.461, 5.928], [2.087, 6.914, 3.333]]}}, "run_times": ["melt and quench on the learned potential PET-MAD-S 1.6, 6 runs (97 to 104 atoms): 6,702 to 12,772 s each on 4 vCPUs (AMD EPYC).", "tight r²SCAN relaxation in our DFT code, 5 runs (97 to 103 atoms): 28 to 88 s each on 16 vCPUs (AMD EPYC, Intel Xeon).", "r²SCAN relaxations in our DFT code at a strain of each sign, 23 runs (97 to 103 atoms): 51 to 151 s each on 16 vCPUs (AMD EPYC, Intel Xeon)."]}